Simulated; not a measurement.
{"formula": "CaNiGaSi", "space_group": "R3m", "property": "electric field gradients and quadrupole couplings", "method": {"name": "r²SCAN", "program": "our DFT code", "known_error": "In our tests on 74 crystals, 83 quadrupole couplings of various elements lay typically 10% from the measured ones, and within 25% four times in five, though small ones can be far off."}, "notes": ["The gradients are for atoms at rest. Vzz is the tensor's principal value of largest size. A coupling is the size of eQVzz/h, for the isotope's tabulated quadrupole moment Q (Stone, IAEA, INDC(NDS)-0833, 2021).", "The gradient at Ni is less sure than the known error says. In our repeats of gradients over 0.3 × 10²¹ V/m² that passed our other checks, our DFT code's and VASP's sizes differed by over a quarter at 17 of 48 sites of Ni and 12 of 44 of Ir, against 4% of all others."], "caution": "Some of these results are doubtful; see the notes after them.", "values": {"sites": {"Ca": {"Vzz_1e21_V_per_m2": -1.25, "asymmetry": 0.0, "isotope": "43Ca", "quadrupole_coupling_size_MHz": 1.23, "highest_NQR_line_MHz": 0.264}, "Ni": {"Vzz_1e21_V_per_m2": 1.08, "asymmetry": 0.0, "isotope": "61Ni", "quadrupole_coupling_size_MHz": 4.22, "highest_NQR_line_MHz": 2.11}, "Ga": {"Vzz_1e21_V_per_m2": 1.04, "asymmetry": 0.0, "Vzz_axis": "along c", "isotope": "69Ga", "quadrupole_coupling_size_MHz": 4.29, "highest_NQR_line_MHz": 2.15}, "Si": {"Vzz_1e21_V_per_m2": 4.87, "asymmetry": 0.0}}}, "structure": {"cell": {"a": 3.961, "c": 16.242}, "sites": [["Ca", "3a", 0, 0, 0], ["Ni", "3a", 0, 0, 0.1929], ["Ga", "3a", 0, 0, 0.7964], ["Si", "3a", 0, 0, 0.5412]], "relaxed_in": "r²SCAN", "starting_structure": "a calculated one from the Alexandria database"}, "ground_state": {"method": "r²SCAN", "program": "our DFT code", "energy_above_hull_meV_per_atom": 100, "magnetic_order": "none"}, "notes_on_the_results": {"notes": ["At Ga, a coarser mesh of k-points changes the gradient by 11%.", "By Löwdin's projections, Ga's p orbital along the axis of Vzz holds 0.86 electrons, and the two across it 0.78 each on average. These counts move charge from anions to cations, so they compare only between sites with like neighbours, and to about 0.03 electron. In our tests an imbalance of under 0.2 electron followed the gradient poorly.", "At Ca, Ni and Si, a coarser mesh of k-points may change the gradient by up to a quarter, or by 0.04 × 10²¹ V/m² where it is small."]}, "run_times": {"this_property": ["Our DFT code, r²SCAN single point with electric field gradients (4 atoms, 15,680 k-points): 43 s on 16 vCPUs (Intel Xeon).", "Our DFT code, r²SCAN single point with electric field gradients (4 atoms, 5,292 k-points): 27 s on 4 vCPUs (AMD EPYC).", "Our DFT code, r²SCAN single point (4 atoms, 3,136 k-points): 20 s on 4 vCPUs (AMD EPYC).", "Together these used 15 vCPU-minutes."]}}